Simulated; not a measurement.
{"formula": "Cs2MgSn3Se8", "space_group": "P2_12_12_1", "property": "a calculation that gave no result", "of": "relaxed structure and ground state", "method": {"name": "SCAN", "program": "VASP 6.6.1", "in_general": "The crystal is relaxed with density functional theory in VASP, a plane-wave PAW code, using SCAN, a meta-GGA functional, with spin. DFT starts from a learned potential's guess (PET-MAD or PET-OMat) where that lies near the starting structure, and from the starting structure too where the guess goes far. A few collinear magnetic orders are tried wherever a moment survives, and the relaxation keeps the starting symmetry unless such an order lowers it. All this is at 0 K, for perfectly ordered crystals, without zero-point energy, spin–orbit coupling, a Hubbard U or long-range dispersion forces. VASP gives the energies, forces and stresses, and our own optimiser moves the atoms and the cell, with the stress corrected for the finite cutoff."}, "notes": ["Its times may leave out other runs that it had begun."], "structure": {"relaxed_in": null, "starting_structure": "a measured one from the Crystallography Open Database", "before_relaxation": {"space_group": "P2_12_12_1", "cell": {"a": 7.905, "b": 12.766, "c": 18.474}, "sites": [["Cs", "4a", 0.2457, 0.1827, 0.1551], ["Cs", "4a", 0.2492, 0.8699, 0.0535], ["Mg", "4a", 0.0204, 0.9972, 0.3473], ["Sn", "4a", 0.0065, 0.482, 0.6519], ["Sn", "4a", 0.2327, 0.4298, 0.9848], ["Sn", "4a", 0.2371, 0.4483, 0.3198], ["Se", "4a", 0.0085, 0.1151, 0.9523], ["Se", "4a", 0.0126, 0.1069, 0.7389], ["Se", "4a", 0.027, 0.8819, 0.2333], ["Se", "4a", 0.0344, 0.8746, 0.458], ["Se", "4a", 0.2313, 0.6232, 0.1569], ["Se", "4a", 0.2395, 0.6228, 0.9497], ["Se", "4a", 0.2435, 0.8651, 0.8513], ["Se", "4a", 0.2442, 0.6418, 0.3559]]}}, "notes_on_the_results": {"notes": ["It was stopped before it finished."]}, "run_times": {"this_calculation": ["The learned potential PET-MAD, first guess at the structure, which DFT may not use (56 atoms): 27 s on 4 vCPUs (AMD EPYC).", "VASP, SCAN single point (56 atoms, 4 k-points, spin-polarised, light settings): 53 min on 16 vCPUs (AMD EPYC).", "The learned potential PET-OMat, finite-difference Hessian to precondition DFT's relaxation, 2 runs (56 atoms): 22 to 27 s each on 4 vCPUs (AMD EPYC).", "VASP, SCAN relaxation (56 atoms, 4 k-points, 9 steps): 5.0 h on 16 vCPUs (AMD EPYC).", "VASP, SCAN relaxation, unfinished (56 atoms, 4 k-points): 6.0 h on 16 vCPUs (AMD EPYC).", "Together these used 190 vCPU-hours."]}}